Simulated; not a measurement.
{"formula": "PbTi3O7", "space_group": "P2_1/m", "property": "orbital make-up of the electronic states", "method": {"name": "r²SCAN, with Löwdin's projections of the states", "program": "our DFT code", "known_error": "In our tests on 61 crystals, our DFT code and VASP agreed within 0.05 eV on a centre and 1 point on a share nine times in ten, but another choice of orbitals often changes a share by 10 to 60% of itself, and typically moves a centre by 0.1 eV, or by 0.3 for an early metal's d and 0.7 for a metal's p."}, "notes": ["Our DFT code projects the states on free atoms' orbitals, made orthogonal by Löwdin's method, and our own script averages over energy, so counts and shares are approximate.", "A shell's centre is the mean energy of the middle 80% of its filled states, over all its element's atoms, and its marks are the means around their 10% and 90% points. Its count includes its share of the bonds, so a formally empty shell has one too.", "What a shell has below the lowest energy that is counted, as in the 2s bands of N, O and F, is left out, so its count can be short.", "Energies are from the valence-band top, and states are counted down to −12 eV, or −17 for Pb 6s. A shell may have gaps between its marks, so its centre is a mean and needn't be a level. Weight in a distant band can pull a mark far out, and the centre too.", "The shares of the highest filled and the lowest empty state are means over any states that are degenerate with them. Those within 0.3 eV can differ, since a flatter band nearby can outweigh that state.", "The rest of the states lies in shells that aren't named, such as most elements' outer s, or in no orbital, as between the atoms. Most metals' empty p shells aren't projected on, so their neighbours' counts and shares take in part of that weight.", "These states are calculated without spin–orbit coupling, which would split Pb 6p.", "The remaining notes are on the crystal's structure and ground state.", "The gap in r²SCAN is typically 20 to 30% too narrow, by our tests."], "values": {"filled_shells": {"Pb 6s": {"electrons_per_atom": 1.8, "centre_eV": -5.27, "lower_mark_eV": -7.2, "upper_mark_eV": -0.4}, "Pb 6p": {"electrons_per_atom": 0.9, "centre_eV": -3.31, "lower_mark_eV": -4.9, "upper_mark_eV": -1.0}, "Ti 3d": {"electrons_per_atom": 1.9, "centre_eV": -3.81, "lower_mark_eV": -5.1, "upper_mark_eV": -1.9}, "O 2p": {"electrons_per_atom": 4.9, "centre_eV": -2.97, "lower_mark_eV": -4.9, "upper_mark_eV": -1.2}}, "shares_within_0.3_eV_of_the_valence_band_top_percent": {"O 2p": 69, "Pb 6s": 21, "Pb 6p": 5, "Ti 3d": 4, "the rest": 1}, "shares_within_0.3_eV_of_the_conduction_band_bottom_percent": {"Ti 3d": 92, "O 2p": 7, "Pb 6p": 1, "the rest": 1}, "shares_of_the_highest_filled_state_percent": {"O 2p": 72, "Pb 6s": 19, "Pb 6p": 5, "Ti 3d": 4, "the rest": 1}, "shares_of_the_lowest_empty_state_percent": {"Ti 3d": 97, "O 2p": 3}}, "structure": {"cell": {"a": 6.607, "b": 3.805, "c": 10.757, "beta": 98.2}, "sites": [["Pb", "2e", 0.0042, 0.25, 0.1503], ["Ti", "2e", 0.2538, 0.25, 0.6553], ["Ti", "2e", 0.5517, 0.25, 0.8986], ["Ti", "2e", 0.6942, 0.25, 0.5653], ["O", "2e", 0.2504, 0.25, 0.8237], ["O", "2e", 0.3556, 0.25, 0.4787], ["O", "2e", 0.4741, 0.25, 0.0732], ["O", "2e", 0.566, 0.25, 0.7143], ["O", "2e", 0.7443, 0.25, 0.383], ["O", "2e", 0.8324, 0.25, 0.9443], ["O", "2e", 0.9553, 0.25, 0.629]], "relaxed_in": "r²SCAN", "starting_structure": "a calculated one from the Materials Project"}, "ground_state": {"method": "r²SCAN", "program": "our DFT code", "energy_above_hull_meV_per_atom": 0, "magnetic_order": "none"}, "run_times": {"this_property": ["Our DFT code, r²SCAN single point with density of states (22 atoms, 84 k-points, 810-point k-mesh for the density of states): 43 s on 16 vCPUs (AMD EPYC)."]}}